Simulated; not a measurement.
{"formula": "LiYO2", "space_group": "Pnma", "property": "refractive index and optical absorption", "method": {"name": "r²SCAN by independent particles, moved to HSE06's gap, without excitons, local fields, phonons or spin–orbit coupling", "program": "dft", "known_error": "In our tests on 54 crystals with direct gaps over 1.2 eV, it missed the refractive index measured below the gap by 3% on average, while Abbe numbers were about a quarter too high, and absorption near the edge was often only half the measured."}, "notes": ["The onsets share the error of HSE06's gap. In our tests on 19 crystals other than halides to which it gave over 6 eV, HSE06 missed the measured gap, mostly an edge of absorption, by 0.65 eV on average, and was usually too narrow.", "The remaining notes are on the crystal's structure and ground state.", "The gap in r²SCAN is typically 20 to 30% too narrow, by our tests."], "structure": {"cell": {"a": 11.147, "b": 3.372, "c": 5.266}, "sites": [["Li", "4c", 0.0668, 0.25, 0.0956], ["Y", "4c", 0.3597, 0.25, 0.0449], ["O", "4c", 0.0268, 0.25, 0.7421], ["O", "4c", 0.2051, 0.25, 0.3058]], "relaxed_in": "r²SCAN", "starting_structure": "a calculated one from the Open Quantum Materials Database"}, "values": {"refractive_index_at_long_wavelengths": 1.82, "electronic_permittivity": 3.33, "refractive_index_at_589_nm": 1.85, "refractive_index_at_589_nm_by_polarisation": {"along a": 1.85, "along b": 1.89, "along c": 1.82}, "birefringence_at_long_wavelengths": 0.064, "birefringence_at_589_nm": 0.068, "abbe_number": 47, "onset_of_direct_absorption_at_1_per_μm_eV": 6.55, "onset_above_band_gap_eV": 0.2, "onset_of_direct_absorption_at_10_per_μm_eV": 6.9, "direct_absorption_at_589_nm_per_μm": 0, "efficiency_of_an_ideal_solar_cell_0.5_μm_thick_by_direct_absorption_percent": 0.0}, "ground_state": {"method": "r²SCAN", "program": "dft", "energy_above_hull_meV_per_atom": 0, "magnetic_order": "none"}, "notes_on_the_results": {"notes": ["Every transition is moved up by 1.04 eV, which makes the least direct gap 6.38 eV, as in HSE06. The band gap in HSE06 is 6.35 eV, and without phonons nothing is absorbed between the two.", "The transition across r²SCAN's least direct gap, at Γ, is forbidden or nearly so: its Kane energy 2|p|²/m is under 0.01 eV. The first transition at that point whose mean Kane energy is 1 eV or more lies 0.22 eV higher.", "Some polarisation reaches 1 per μm at 6.53 eV, and at 6.64 eV all of them do, a spread of 0.10 eV. By axis, it is first reached at 6.58 eV along a, 6.53 eV along b and 6.64 eV along c.", "Up to 13 eV, the mean ε₂, smoothed by 0.1 eV, has peaks of 3.8 at 7.4 eV, 5.3 at 9.4 eV and 4.2 at 12.3 eV."]}, "run_times": {"this_property": ["HSE06 single point with band energies (16 atoms, 24 k-points, bands at 6 k-points): 18 s on 16 vCPUs (Intel Xeon).", "r²SCAN single point with independent-particle optics (16 atoms, 84 k-points, 42-point k-mesh for the optics, 117 bands, k·p interpolation between the k-points): 78 s on 4 vCPUs (Intel Xeon).", "r²SCAN single point with independent-particle optics (16 atoms, 84 k-points, 1 k-point for the optics, 49 empty bands): 23 s on 4 vCPUs (Intel Xeon).", "Together these used 12 vCPU-minutes."]}}